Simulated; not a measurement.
{"formula": "YZr3Al8", "space_group": "R3m", "property": "orbital make-up of the electronic states", "method": {"name": "r²SCAN, with Löwdin's projections of the states", "program": "our DFT code", "known_error": "In our tests on 61 crystals, our DFT code and VASP agreed within 0.05 eV on a centre and 1 point on a share nine times in ten, but another choice of orbitals often changes a share by 10 to 60% of itself, and typically moves a centre by 0.1 eV, or by 0.3 for an early metal's d and 0.7 for a metal's p."}, "notes": ["Our DFT code projects the states on free atoms' orbitals, made orthogonal by Löwdin's method, and our own script averages over energy, so counts and shares are approximate.", "A shell's centre is the mean energy of the middle 80% of its filled states, over all its element's atoms, and its marks are the means around their 10% and 90% points. Its count includes its share of the bonds, so a formally empty shell has one too.", "Energies are from the Fermi level, and states are counted down to −17 eV. A shell may have gaps between its marks, so its centre is a mean and needn't be a level. Weight in a distant band can pull a mark far out, and the centre too.", "Densities of states are of both spins, and are converged to about 5%, except beside narrow peaks and in dips. Those at the Fermi level are averaged over about 0.1 eV, so beside a steep edge they take in its tail.", "The rest of the states lies in shells that aren't named, such as most elements' outer s, or in no orbital, as between the atoms. Most metals' empty p shells aren't projected on, so their neighbours' counts and shares take in part of that weight.", "The d shell of Y is wide enough to take in part of the neighbours' states, so its weight in the filled states and at the Fermi level can be too high."], "caution": "The crystal's structure or ground state is in some doubt; see the notes after the results.", "structure": {"cell": {"a": 5.362, "c": 26.325}, "sites": [["Y", "3a", 0, 0, 0], ["Zr", "3a", 0, 0, 0.1264], ["Zr", "3a", 0, 0, 0.5005], ["Zr", "3a", 0, 0, 0.6232], ["Al", "3a", 0, 0, 0.3122], ["Al", "3a", 0, 0, 0.8128], ["Al", "9b", 0.1663, 0.8337, 0.3976], ["Al", "9b", 0.1676, 0.8324, 0.8945]], "relaxed_in": "r²SCAN", "starting_structure": "a calculated one, made by putting other elements into a structure from the Materials Project or the Crystallography Open Database and relaxing it with the learned potential PET-OMat"}, "values": {"filled_shells": {"Y 4d": {"electrons_per_atom": 2.3, "centre_eV": -2.08, "lower_mark_eV": -5.7, "upper_mark_eV": -0.4}, "Zr 4d": {"electrons_per_atom": 3.2, "centre_eV": -1.74, "lower_mark_eV": -4.7, "upper_mark_eV": -0.3}, "Al 3p": {"electrons_per_atom": 2.3, "centre_eV": -3.62, "lower_mark_eV": -7.8, "upper_mark_eV": -1.1}}, "states_at_the_fermi_level_per_eV_per_atom": 0.4, "mean_states_per_eV_per_atom_in_ranges_from_the_fermi_level": {"−1.5 to 0 eV": 0.56, "−0.3 to 0 eV": 0.36, "0 to 0.3 eV": 0.32, "0 to 1.5 eV": 0.52}, "shares_at_the_fermi_level_percent": {"Zr 4d": 67, "Y 4d": 15, "Al 3p": 9, "the rest": 9}, "states_at_the_fermi_level_per_eV_per_atom_of_its_element": {"Y 4d": 0.74, "Zr 4d": 1.07, "Al 3p": 0.052}}, "ground_state": {"method": "r²SCAN", "program": "our DFT code", "energy_above_hull_meV_per_atom": 22, "magnetic_order": "ferromagnetic", "kind_of_order_is_decided_in_this_method": false}, "notes_on_the_results": {"notes": ["Within 1.5 eV of the Fermi level the density of states, per eV and atom and averaged over about 0.1 eV, is highest (0.76) at +1.15 eV. Within 1.5 eV of the Fermi level it is lowest (0.27) at +0.30 eV.", "The remaining notes are on the crystal's structure and ground state.", "The magnetic order is undecided, since the lowest states are too close to rank with confidence. DFT often gives a metal weak moments that the real one lacks, so this one's may not be real."]}, "run_times": {"this_property": ["Our DFT code, r²SCAN single point with density of states (12 atoms, 8×8×8 k-mesh, 14×14×14 k-mesh for the density of states, spin-polarised): 91 s on 16 vCPUs (AMD EPYC)."]}}